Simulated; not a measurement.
{"formula": "Ba3CrSn2O9", "space_group": "C2/m", "property": "refractive index and optical absorption", "method": {"name": "r²SCAN+U by independent particles, moved to HSE06's gap, without excitons, local fields, phonons or spin–orbit coupling", "program": "dft", "known_error": "We have no test on magnets, and in our tests on 54 other crystals with direct gaps over 1.2 eV, it missed the refractive index measured below the gap by 3% on average."}, "notes": ["The onsets share the error of HSE06's gap. In our tests on 44 magnetic insulators of 3d metals, HSE06 missed the measured gap, mostly an edge of absorption, by 0.7 eV on average, and was usually too wide.", "The remaining notes are on the crystal's structure and ground state.", "r²SCAN+U can choose the wrong magnetic order, or give one to a crystal that really has none.", "With a U, an order of the d orbitals can distort a crystal far more than it really does."], "caution": "Some of these results are doubtful; see the notes after them.", "values": {"refractive_index_at_long_wavelengths": 2.12, "electronic_permittivity": 4.49, "refractive_index_at_589_nm": 2.21, "refractive_index_at_589_nm_by_polarisation": {"at 34° from a": 2.1, "at 34° from c": 2.25, "along b": 2.28}, "birefringence_at_long_wavelengths": 0.111, "birefringence_at_589_nm": 0.176, "abbe_number": null, "onset_of_direct_absorption_at_1_per_μm_eV": 2.77, "onset_above_band_gap_eV": 0.52, "onset_of_direct_absorption_at_10_per_μm_eV": 3.63, "direct_absorption_at_589_nm_per_μm": 0, "efficiency_of_an_ideal_solar_cell_0.5_μm_thick_by_direct_absorption_percent": 8.5}, "structure": {"cell": {"a": 9.989, "b": 5.724, "c": 7.039, "beta": 90.59}, "sites": [["Ba", "2a", 0, 0, 0], ["Ba", "4i", 0.3322, 0, 0.6633], ["Cr", "2c", 0, 0, 0.5], ["Sn", "4i", 0.3335, 0, 0.1722], ["O", "2b", 0, 0.5, 0], ["O", "4e", 0.25, 0.25, 0], ["O", "4i", 0.1665, 0, 0.3399], ["O", "8j", 0.0775, 0.2393, 0.6597]], "relaxed_in": "r²SCAN+U (U = 1 eV on Cr)", "starting_structure": "a calculated one, made by putting other elements into a structure from the Materials Project or the Crystallography Open Database and relaxing it with the learned potential PET-OMat"}, "ground_state": {"method": "r²SCAN+U", "program": "dft", "energy_above_hull_meV_per_atom": 55, "magnetic_order": "antiferromagnetic"}, "notes_on_the_results": {"notes": ["Every transition is moved up by 1.54 eV, which makes the least direct gap 2.28 eV, as in HSE06. The band gap in HSE06 is 2.25 eV, and without phonons nothing is absorbed between the two.", "The transition across r²SCAN+U's least direct gap is forbidden or nearly so: its Kane energy 2|p|²/m is under 0.01 eV. No transition at that point up to 3.0 eV higher has a mean Kane energy of 1 eV.", "Direct absorption that is under 1 per μm, but can still matter in a thick piece, begins at the least direct gap of 2.28 eV.", "Some polarisation reaches 1 per μm at 2.62 eV, and at 3.88 eV all of them do, a spread of 1.26 eV. The first polarisation lies at 16° from c and the last at 31° from a, 74° apart. In between, the strongest absorption falls back to 1.2 per μm, at 2.74 eV.", "Up to 9 eV, the mean ε₂, smoothed, has peaks of 1.0 at 3.0 eV, 1.5 at 3.7 eV, 3.7 at 5.4 eV and 3.3 at 6.7 eV.", "The mean index rises by 0.1072 from 656 to 486 nm, for an Abbe number of 11.3, which doesn't count, since the crystal absorbs at or near those wavelengths.", "Sunlight (AM1.5G) offers 9.8 mA/cm² above the band gap of 2.25 eV, of which a film 500 nm thick on a mirror, with no reflection at its front, absorbs 4.8. With only the radiative loss of a perfect absorber with that gap, a film's efficiency would be 8.5%. That is as uncertain as the absorption near the edge.", "The shift exceeds the gap that it corrects, so the strength of the absorption near the edge is uncertain. Where that absorption is strong, the index is uncertain too, even at long wavelengths. In a magnet one shift for all transitions is crude, and those within an ion's own shell, which colour many such crystals, are missing.", "The remaining notes are on the crystal's structure and ground state.", "The crystal's relaxation began in space group P-3m1 with 15 atoms in the primitive cell, and didn't keep that symmetry.", "In our tests on oxides of tetravalent or pentavalent Cr, so narrow a gap in r²SCAN with a U was typically a quarter of HSE06's. So it may be several times too narrow, though the only one that we could set against measurement was too wide."]}, "run_times": {"this_property": ["HSE06 single point with band energies (30 atoms, 18 k-points, bands at 6 k-points, spin-polarised): 88 s on 16 vCPUs (AMD EPYC).", "r²SCAN+U single point with independent-particle optics, 2 runs (30 atoms, 120 k-points, spin-polarised): 2.2 min (1 k-point for the optics, 79 empty bands) and 2.0 h (128 empty bands) on 16 vCPUs (AMD EPYC).", "Together these used 33 vCPU-hours."]}}